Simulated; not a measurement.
{"material": "amorphous Si₆₀C₂₂N₁₈ at 2.381 g/cm³", "family": "covalent amorphous films", "design": {"base": "Si", "second": "C", "second_percent": 22, "third": "N", "third_percent": 18, "fourth": null, "fourth_percent": 0, "packing": 91}, "nominal_atomic_percent": {"C": 22.0, "N": 18.0, "Si": 60.0}, "method": "One cell of this glass, which learned potentials quenched from the melt and DFT then relaxed. One cell's values scatter about the glass's. Springs hindered gas molecules from forming while it was hot, and where there is Si they also hinder any O from bonding to C or H. The density is an input. So fast a quench leaves far more dangling bonds than a real film has, and the composition may really crystallise or unmix. VASP then calculated the cells in r²SCAN+rVV10 at one k-point, without spin. A cell counts as relaxed if no force is over 0.15 eV/Å. A learned potential proposes how the ions follow a strain or a field, and directions in which it slides are pinned. That can leave one cell's modulus a fifth too high. The moduli are Voigt's averages, an upper bound. Neighbours are counted within 0.4 Å of the sum of their covalent radii but not across four-membered rings, and their means are over the atoms other than hydrogen. The mean bond length averages each kind of bond's median, and leaves out bonds to hydrogen. The formation energy is from the elements' crystals and molecules, whose runs had their own cutoff and k-meshes, with no correction. The electrons' responses are plain r²SCAN's. The spectrum is of independent electrons on a finer mesh, with the empty bands raised by HSE06's shift. The index is at 633 nm, from ε∞ in a finite field, with that spectrum's dispersion. A defect's absorption can pull a cell's index below √ε∞.", "check_against_measurements": {"summary": "Against measurements on deposited films, at their measured densities, this method's mean error, and its root-mean-square error in a change, were: Young's modulus 15% high and 31% (9 cases, and 4 with no value); index 31% high and 76% (10 cases, and 7 with no value); dielectric constant κ 4% low and 23% (13 cases, and 1 with no value). Over amorphous materials of all sorts, they were 1% high and 2% for 50 bond lengths, and 1% high and 13% for 53 coordination numbers. The index did no better than predicting no change. No formation energy or thermal conductivity was compared.", "properties": {"Young's modulus": {"bar": "missed, with an error in a change of 31%, against a bar of 22% and 143% for predicting no change", "least_change_taken_as_resolved": "37%"}, "dielectric constant κ": {"bar": "missed, with an error in a change of 23%, against a bar of 15% and 40% for predicting no change", "least_change_taken_as_resolved": "27%"}, "mean bond length": {"bar": "missed, with an error in a change of 2.7% among films, against a bar of 2% and 22% for predicting no change", "least_change_taken_as_resolved": "4%"}, "mean coordination number": {"bar": "missed, with an error in a change of 13% (15% among films), against a bar of 10% and 69% for predicting no change", "least_change_taken_as_resolved": "17%"}}, "failed": {"refractive index": "an error in a change of 76%, against a bar of 3.5% and 18% for predicting no change"}}, "atoms_in_the_cell": {"C": 22, "N": 18, "Si": 60}, "density_g_per_cm3": 2.381, "youngs_modulus_gpa": 147.269, "mean_coordination": 3.7, "mean_bond_length_angstrom": 1.991, "formation_energy_ev_per_atom": -0.054, "pressure_gpa": -4.982, "static_dielectric_constant": 12.79, "refractive_index": 3.12, "bulk_modulus_gpa": 73.399, "shear_modulus_gpa": 63.173, "electronic_dielectric_constant": 8.966, "hse06_gap_between_levels_at_gamma_ev": 1.026, "failures": [], "structure_from_the_learned_potential": {"cubic_cell_side_angstrom": 11.536, "positions_angstrom": {"C": [[4.629, 5.323, 0.98], [7.158, 3.388, 8.317], [11.367, 8.642, 3.05], [0.358, 0.192, 3.546], [0.147, 3.309, 10.296], [1.859, 1.466, 5.824], [10.372, 2.431, 1.723], [1.488, 5.749, 8.732], [7.382, 0.774, 9.667], [4.241, 3.898, 8.885], [3.103, 10.433, 4.475], [6.719, 5.448, 10.349], [0.622, 0.689, 8.505], [0.237, 3.305, 3.986], [2.063, 7.248, 1.693], [2.605, 7.853, 3.093], [1.655, 1.781, 1.162], [3.4, 9.135, 10.904], [10.084, 10.632, 1.669], [1.893, 10.208, 1.466], [2.252, 4.746, 5.779], [10.359, 1.18, 5.816]], "N": [[8.178, 0.69, 0.852], [4.099, 6.625, 9.803], [10.178, 0.1, 10.522], [2.601, 4.621, 2.829], [0.447, 6.2, 3.808], [6.465, 9.588, 8.526], [9.259, 5.357, 8.903], [5.435, 10.71, 11.022], [0.557, 10.391, 6.212], [8.694, 3.288, 10.903], [4.742, 9.503, 2.095], [6.464, 2.992, 0.496], [9.462, 11.276, 7.775], [0.25, 3.307, 7.228], [5.966, 7.936, 11.521], [8.036, 9.761, 10.961], [9.65, 2.23, 8.544], [1.906, 4.722, 0.083]], "Si": [[2.769, 5.533, 1.343], [9.454, 8.025, 6.71], [2.316, 0.938, 7.605], [6.799, 10.542, 9.994], [8.883, 1.278, 6.947], [1.894, 8.678, 0.354], [4.748, 9.765, 7.945], [7.503, 1.812, 11.308], [10.338, 3.988, 2.785], [7.874, 5.453, 2.4], [5.411, 5.379, 2.785], [11.43, 2.43, 8.684], [0.8, 4.95, 7.166], [0.196, 6.946, 2.186], [1.962, 0.181, 0.353], [0.315, 11.131, 10.116], [0.521, 1.89, 2.594], [5.825, 6.28, 7.065], [7.452, 4.417, 0.198], [9.197, 0.586, 9.243], [0.343, 8.641, 6.452], [0.21, 2.414, 5.67], [5.999, 4.636, 8.773], [3.113, 9.659, 2.792], [1.303, 7.729, 8.539], [10.129, 6.054, 7.51], [10.078, 0.16, 4.227], [3.359, 5.52, 8.689], [9.137, 10.866, 0.167], [4.133, 7.107, 3.996], [8.709, 3.67, 9.083], [3.955, 3.509, 3.19], [1.584, 11.339, 4.97], [0.71, 5.162, 10.416], [4.232, 2.384, 7.718], [0.266, 10.313, 2.303], [4.772, 3.356, 0.798], [3.794, 2.589, 10.273], [8.104, 6.566, 9.741], [7.897, 7.944, 2.472], [10.517, 5.844, 0.448], [6.624, 1.718, 8.114], [0.085, 8.679, 10.34], [11.079, 11.477, 7.107], [7.317, 8.095, 7.954], [1.395, 4.785, 4.063], [9.659, 9.414, 3.177], [4.942, 9.279, 0.366], [4.543, 9.824, 5.351], [3.154, 2.912, 5.569], [5.294, 6.384, 11.083], [9.408, 0.886, 2.09], [1.747, 2.985, 11.33], [5.743, 8.801, 3.389], [3.504, 8.22, 9.315], [0.992, 7.822, 4.278], [3.667, 6.065, 6.106], [7.737, 8.148, 0.046], [3.817, 10.972, 10.313], [10.349, 3.401, 0.119]]}}, "structure_relaxed_by_dft": {"cubic_cell_side_angstrom": 11.536, "positions_angstrom": {"C": [[4.598, 5.283, 0.988], [7.196, 3.473, 8.38], [11.318, 8.644, 3.037], [0.325, 0.163, 3.571], [0.124, 3.309, 10.335], [1.858, 1.43, 5.851], [10.314, 2.25, 1.728], [1.568, 5.72, 8.669], [7.382, 0.786, 9.645], [4.294, 3.871, 9.034], [3.059, 10.352, 4.518], [6.786, 5.585, 10.435], [0.599, 0.684, 8.543], [0.142, 3.292, 3.938], [2.033, 7.291, 1.589], [2.549, 7.863, 2.992], [1.654, 1.845, 1.24], [3.317, 9.331, 10.816], [9.993, 10.586, 1.72], [1.811, 10.233, 1.471], [2.212, 4.719, 5.655], [10.342, 1.14, 5.851]], "N": [[8.106, 0.703, 0.871], [3.99, 6.681, 10.037], [10.14, 0.075, 10.571], [2.564, 4.602, 2.76], [0.371, 6.181, 3.596], [6.725, 9.405, 8.578], [9.589, 5.115, 8.683], [5.366, 10.802, 10.932], [0.544, 10.353, 6.227], [8.724, 3.329, 10.924], [4.662, 9.631, 2.068], [6.451, 3.02, 0.454], [9.455, 11.217, 7.81], [0.27, 3.287, 7.229], [5.811, 8.026, 0.105], [7.953, 9.812, 11.03], [9.643, 2.163, 8.554], [1.846, 4.766, 0.041]], "Si": [[2.731, 5.552, 1.29], [9.583, 7.983, 6.64], [2.397, 0.835, 7.751], [6.759, 10.575, 9.985], [8.873, 1.208, 6.966], [1.9, 8.744, 0.312], [5.245, 8.792, 7.692], [7.485, 1.825, 11.288], [10.235, 3.903, 2.639], [7.866, 5.419, 2.439], [5.39, 5.314, 2.774], [11.419, 2.42, 8.689], [0.898, 4.9, 7.093], [0.112, 7.056, 2.002], [1.981, 0.242, 0.431], [0.3, 11.192, 10.186], [0.452, 1.844, 2.611], [5.234, 6.347, 7.31], [7.462, 4.434, 0.204], [9.191, 0.562, 9.266], [0.449, 8.599, 6.39], [0.197, 2.383, 5.674], [6.04, 4.669, 8.911], [3.04, 9.692, 2.783], [1.446, 7.691, 8.448], [10.275, 5.949, 7.418], [10.078, 0.117, 4.277], [3.431, 5.502, 8.883], [9.077, 10.892, 0.221], [4.1, 7.128, 3.791], [8.805, 3.667, 9.048], [3.888, 3.456, 3.127], [1.569, 11.318, 4.993], [0.68, 5.157, 10.325], [4.238, 2.441, 7.739], [0.207, 10.316, 2.317], [4.748, 3.3, 0.795], [3.742, 2.453, 10.297], [8.343, 6.752, 10.29], [7.815, 7.983, 2.611], [10.631, 6.723, 11.228], [6.679, 1.797, 8.098], [0.189, 8.647, 10.227], [11.087, 11.449, 7.145], [8.202, 8.401, 8.48], [1.305, 4.755, 3.937], [9.617, 9.403, 3.231], [4.821, 9.415, 0.337], [4.56, 9.723, 5.301], [3.123, 2.858, 5.524], [5.275, 6.435, 11.197], [9.296, 0.817, 2.159], [1.73, 3.003, 11.368], [5.687, 8.909, 3.348], [3.574, 8.275, 9.351], [0.971, 7.767, 4.164], [3.708, 5.896, 5.699], [7.537, 8.277, 0.27], [3.691, 11.28, 10.413], [10.361, 3.272, 0.189]]}}, "run_times": ["melt and quenches on learned NEPs in LAMMPS, and an anneal on PET-MAD-S 1.6, 6 runs (100 atoms): 5,688 to 6,465 s each on 4 vCPUs (AMD EPYC).", "r²SCAN+rVV10 relaxation in VASP, 6 runs (100 atoms): 619 to 905 s each on 16 vCPUs (AMD EPYC, Intel Xeon).", "r²SCAN response to a field in VASP, 4 runs (100 atoms): 796 to 2,638 s each on 16 vCPUs (AMD EPYC, Intel Xeon).", "r²SCAN+rVV10 force constants in VASP, 3 runs (100 atoms): 655 to 815 s each on 16 vCPUs (AMD EPYC).", "r²SCAN+rVV10 elastic constants in VASP, 6 runs (100 atoms): 596 to 1,571 s each on 16 vCPUs (AMD EPYC, Intel Xeon).", "HSE06 levels in VASP, 4 runs (100 atoms): 110 to 154 s each on 16 vCPUs (AMD EPYC).", "r²SCAN optical spectrum in VASP, 4 runs (100 atoms): 409 to 706 s each on 16 vCPUs (AMD EPYC).", "r²SCAN response to a field in VASP (again, by damped steps, as the Born charges had missed their sum rule), with no result: 9,314 s on 16 vCPUs (AMD EPYC).", "r²SCAN response to a field in VASP (again, by damped steps, as the Born charges had missed their sum rule), 2 runs (100 atoms): 2,501 to 6,761 s each on 16 vCPUs (AMD EPYC)."]}